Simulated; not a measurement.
{"formula": "LaW4O12", "space_group": "Im-3m", "property": "plasma frequency and Fermi velocity", "method": {"name": "r²SCAN+U (U = 3 eV on W)", "program": "The DFT code and BoltzTraP2 26.3.1", "known_error": "In our tests on 28 metals, its plasma frequencies missed the measured ones by 13% in the median and were mostly too high, most of all in the magnets Fe and FeSn, at 1.7 and 2.6 times the measured."}, "notes": ["BoltzTraP2 interpolated the bands from 104 irreducible k-points. The sums over the Fermi surface are at 300 K, without spin–orbit coupling. The plasma frequency is Drude's, unscreened. All electrons are taken to have one mean free path λ, which isn't calculated. Correlations that make electrons heavier are left out.", "These figures depend on the U, and this method can leave a real Mott insulator metallic.", "These are the figures of the magnetic order that is given, and can change much with that order.", "The remaining notes are on the crystal's structure and ground state.", "r²SCAN+U can choose the wrong magnetic order, or give one to a crystal that really has none."], "caution": "The crystal's structure or ground state is in some doubt; see the notes after the results.", "structure": {"cell": {"a": 7.715}, "sites": [["La", "2a", 0, 0, 0], ["W", "8c", 0.25, 0.25, 0.25], ["O", "24h", 0, 0.2444, 0.2444]], "relaxed_in": "r²SCAN+U (U = 3 eV on W)", "starting_structure": "a calculated one from the Alexandria database"}, "values": {"plasma_frequency_eV": 4.68, "rms_fermi_velocity_1e5_m_per_s": 7.52, "resistivity_times_mean_free_path_1e-16_ohm_m2": 17.0, "spin_polarisation_of_current_percent": 19}, "ground_state": {"method": "r²SCAN+U", "program": "dft", "energy_above_hull_meV_per_atom": 32, "magnetic_order": "ferromagnetic", "kind_of_order_is_decided_in_this_method": false}, "notes_on_the_results": {"notes": ["The mean plasma frequency is 3.62 eV for the majority spin and 2.97 eV for the minority spin, which add in squares. In these sums the two spins have 0.10 and 0.10 states per eV and atom, with root-mean-square velocities of 8.10 and 6.85 × 10⁵ m/s. With one relaxation time, the current's spin polarisation is 19%, in favour of the majority spin.", "The remaining notes are on the crystal's structure and ground state.", "The magnetic order is undecided, since the lowest states are too close to rank with confidence.", "The crystal comes out as a metal with its U, which suits insulators: a U favours moments, and an order of charges or orbitals that would open a gap can be missed."]}, "run_times": {"this_property": ["r²SCAN+U single point with band energies, 5 runs (17 atoms, 10×10×10 k-mesh, spin-polarised): from 14 s (bands at 20 k-points) to 55 s (bands at 320 k-points) on 16 vCPUs (AMD EPYC), summing to 2.6 min.", "BoltzTraP2, band interpolation and Boltzmann transport, 3 runs (17 atoms, 7 bands): from 7 s (20 irreducible k-points) to 8 s (104 irreducible k-points) on 4 vCPUs (Intel Xeon), summing to 23 s.", "Together these used 43 vCPU-minutes."]}}